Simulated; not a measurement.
{"formula": "Rh4ZnAl5", "space_group": "P4/mmm", "property": "plasma frequency and Fermi velocity", "method": {"name": "r²SCAN", "program": "The DFT code and BoltzTraP2 26.3.1", "known_error": "In our tests on 28 metals, its plasma frequencies missed the measured ones by 13% in the median and were mostly too high, most of all in the magnets Fe and FeSn, at 1.7 and 2.6 times the measured."}, "notes": ["BoltzTraP2 interpolated the bands from 952 irreducible k-points. The sums over the Fermi surface are at 300 K, without spin–orbit coupling. The plasma frequency is Drude's, unscreened. All electrons are taken to have one mean free path λ, which isn't calculated. Correlations that make electrons heavier are left out."], "values": {"plasma_frequency_eV": 4.29, "rms_fermi_velocity_1e5_m_per_s": 5.76, "resistivity_times_mean_free_path_1e-16_ohm_m2": 16.9, "lowest_plasma_frequency_eV": 4.2, "highest_plasma_frequency_eV": 4.47, "resistivity_times_mean_free_path_along_best_axis_1e-16_ohm_m2": 16.4, "resistivity_times_mean_free_path_along_worst_axis_1e-16_ohm_m2": 17.1}, "structure": {"cell": {"a": 2.998, "c": 15.014}, "sites": [["Rh", "2g", 0, 0, 0.2003], ["Rh", "2g", 0, 0, 0.4009], ["Zn", "1a", 0, 0, 0], ["Al", "1d", 0.5, 0.5, 0.5], ["Al", "2h", 0.5, 0.5, 0.1067], ["Al", "2h", 0.5, 0.5, 0.302]], "relaxed_in": "r²SCAN", "starting_structure": "a calculated one from the Alexandria database"}, "ground_state": {"method": "r²SCAN", "program": "dft", "energy_above_hull_meV_per_atom": 51, "magnetic_order": "none"}, "notes_on_the_results": {"notes": ["The plasma frequency is 4.20 eV in the ab plane and 4.47 along c, with a root mean square of 4.29. On their own k-mesh, these sums have 0.29 states per eV and atom at the Fermi level.", "The resistivity times λ is 17.1 × 10⁻¹⁶ Ω m² in the ab plane and 16.4 along c, with a harmonic mean of 16.9."]}, "run_times": {"this_property": ["r²SCAN single point with band energies (10 atoms, 324 k-points, bands at 70 k-points): 14 s on 4 vCPUs (Intel Xeon).", "r²SCAN single point with band energies, 6 runs (10 atoms, 324 k-points): from 7 s (bands at 156 k-points) to 31 s (bands at 320 k-points) on 16 vCPUs (Intel Xeon), summing to 86 s.", "BoltzTraP2, band interpolation and Boltzmann transport, 4 runs (10 atoms, 6 bands): from 5 s (70 irreducible k-points) to 13 s (952 irreducible k-points) on 4 vCPUs (AMD EPYC), summing to 31 s.", "Together these used 26 vCPU-minutes."]}}